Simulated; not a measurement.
{"step": "Si2H6* + Cl* → SiH3SiH2* + HCl*", "covered_by": "Cl*, 10 in the cell, or 6.3 a nm²", "face": "PtSi(011)", "about": "Part of a network of reactions for the thermal atomic layer deposition of PtSi on itself. The slab was cut from the crystal at rev-vdW-DF2's lattice (a = 5.657, b = 3.626, c = 5.967 Å), and is 8.2 Å thick, with its lowest 50% of atoms held and Si outermost. In rev-vdW-DF2 it had the lowest surface energy of 37 endings of 9 low-index faces that aren't polar, each in its smallest cell, at chemical potentials midway between those of the film's equilibria with its two neighbouring solids. In rev-vdW-DF2's tests of this slab with Cl, CO and an adatom, a finer k-mesh than the energies' moved an energy of adsorption by up to 0.02 eV (1.4%), and more held layers by 0.11 eV (9.7%), where the percentages are of those energies' mean size.", "method": "Plane-wave PAW DFT in our DFT code. rev-vdW-DF2 made the structures and vibrations, from starts that learned potentials proposed, and r²SCAN+rVV10, optB88-vdW and RPBE are single points on those structures. optB88-vdW is close kin to rev-vdW-DF2, so their agreement shows little. RPBE has no dispersion, so it binds large fragments too weakly, to the slab and to each other. A star marks what is adsorbed. Energies are electronic, with no zero-point energy unless they say so. PET-MAD ran with D3 dispersion. The slab is Pt48Si48, with its lowest 48 atoms held, in a cell of 1.58 nm² by 27.5 Å, with a dipole correction. Its k-mesh is 2×2 shifted for structures and 2×2 shifted for energies, which are extrapolated from a Gaussian smearing of 0.2 eV. Each energy had a search for lower electronic states. rev-vdW-DF2's also tested for a magnet, and the other methods have spin only where it found one. In a bond or a structure the slab's atoms are marked (s) and the layer's (l), and z is from the slab's highest atom under the layer alone. Atoms count as bonded within 1.22 times the sum of their covalent radii plus 0.1 Å, and hollows of different stacking aren't told apart. Wavenumbers are with the slab held still, so by the reduced mass the stretch of a bond to one of its atoms is too low, by up to about half where that atom is much the lighter. The layer is held still too, so the stretch of a heavy atom's bond to one of its light atoms can be several times too low. The layer's copies are spectators, and whatever the equation names is added to them. Every structure has that same count, which stay whole on the slab but are arranged anew, and its energy is taken against the layer alone, as its own search arranged it, which needn't be the lowest way. What is added can squeeze the spectators into the rest of a small cell, which can cost more than on a wide face at this coverage. Only a metal atom that is added, bare or in a complex, may bond to spectators, and not if one of its ligands is their like. Any other bond to one counts as another species, and so as another step. Whether such a layer would form, or last at a process's temperature, isn't tested here. Each reactant and product is at its lowest found, in a cell of its own with the whole layer. But Si2H6* was sought by landing the free molecule, so a lower form may lie behind a barrier. A path may pass through such a form, and the values still count from the given one.", "the_layer_alone_in_rev-vdW-DF2": {"copies_by_their_bonds": {"Cl to 1 Si": 8, "Cl to 1 Pt and 1 Si": 2}}, "search": "The learned potential PET-MAD began 18 scans and 40 guesses with the bonds half made, tried tops in 64 further arrangements of the spectators, and refined the lowest. DFT tried 2 of its lowest paths, and a lower one may exist. Moves between sites, of the spectators too, are taken to be faster than the step.", "known_errors": ["Against 15 barriers of small molecules on Ru, Rh, Ir and NiAl, derived from measurements (three are those of functionals that match molecular beams, one of them RPBE), the mean absolute error was 0.41 eV (46% of the mean size) in rev-vdW-DF2, 0.50 (55%) in r²SCAN+rVV10, 0.35 (39%) in optB88-vdW and 0.16 (18%) in RPBE. On average rev-vdW-DF2 put the 7 from the gas 0.56 eV (77%) too low, the 5 splittings on the surface 0.29 eV (31%) too low and the 3 recombinations 0.28 eV (22%) too high. In rev-vdW-DF2, 29 differences between them of over 0.2 eV (0.87 on average) were 58% off, and 86% had the right sign. So rev-vdW-DF2 missed our pass mark (0.2 eV and 25%, with differences under 50% off and 85% right in sign). RPBE met it. Trends between faces are barely tested. No measured case had a halogen, a precursor or a large ligand, or was on Mo or a silicide.", "That check is of clean faces. Among spectators only two values were checked, water's binding among O on Ru and CO's barrier to burning among O on Rh (with 0.44 of a layer, against the measured 0.5), and the mean absolute error was 0.18 eV (20% of the mean size) in rev-vdW-DF2, 0.33 (37%) in r²SCAN+rVV10, 0.18 (21%) in optB88-vdW and 0.27 (30%) in RPBE. These are too few for a pass.", "A lower arrangement may exist. A fragment that is no step's reactant has seldom had such a start.", "Of 161 random states and tops on covered faces, a search twice as long from another seed found one lower by over 0.1 eV for 29 (18%), by 1.12 eV at most, and only a higher one for 25. It found one for 1 of the 2 that had none.", "In 14 random cases with no spin in the narrower cells, VASP's r²SCAN+rVV10 gave the saddles' heights over their two ends within 0.008 eV of this program's on average (1.0% of their mean size), and 0.04 eV at worst."], "outcome": "The top is a saddle that was converged on DFT's forces, with a negative curvature along its mode. DFT relaxations from its two sides gave the structures before and after it. Those could stop at 0.05 eV/Å, so either may be a shelf and no true minimum.", "top_above_the_reactants_eV": {"covered": {"rev-vdW-DF2": 1.57, "r²SCAN+rVV10": 1.66, "optB88-vdW": 1.64, "RPBE": 2.17, "range": "0.60 eV, 34% of their mean size (0.09 eV without RPBE)"}}, "top_above_the_products_eV": {"covered": {"rev-vdW-DF2": 1.37, "r²SCAN+rVV10": 1.51, "optB88-vdW": 1.14, "RPBE": 1.7, "range": "0.56 eV, 39% of their mean size (0.37 eV without RPBE)"}}, "reaction_energy_eV": {"covered": {"rev-vdW-DF2": 0.2, "r²SCAN+rVV10": 0.15, "optB88-vdW": 0.5, "RPBE": 0.47, "range": "0.35 eV, 106% of their mean size (0.35 eV without RPBE)", "signs": "agree"}, "clean": {"rev-vdW-DF2": 0.54, "r²SCAN+rVV10": 0.58, "optB88-vdW": 0.6, "RPBE": 0.57}}, "rates": {"about": "By transition-state theory, at kT/h over the highest in free energy of the top and the two sides, with no tunnelling, diffusion or count of equivalent paths. Where two fragments meet, a constant is per site, and is to be multiplied by both coverages. The adsorbate's atoms vibrate harmonically on a rigid slab, with imaginary modes and those under 50 cm⁻¹ raised to that, which understates the entropy of what is loosely bound. They leave out the layer's own vibrations and the entropy of its arrangements.", "°C": [200, 300, 400], "forward": {"rev-vdW-DF2_zero_point_change_to_the_top_eV": -0.1, "rev-vdW-DF2_prefactor_over_the_top_at_300_°C_per_s": "3.7e+11", "log10_rate_constant_per_s": {"rev-vdW-DF2": [-4.2, -1.4, 0.5], "r²SCAN+rVV10": [-5.1, -2.2, -0.1], "optB88-vdW": [-4.9, -2.0, 0.0], "RPBE": [-10.6, -6.7, -3.9], "range": [6.4, 5.3, 4.4], "range_without_RPBE": [0.9, 0.8, 0.6]}}, "backward": {"rev-vdW-DF2_zero_point_change_to_the_top_eV": -0.08, "rev-vdW-DF2_prefactor_over_the_top_at_300_°C_per_s": "7.5e+11", "log10_rate_constant_per_s": {"rev-vdW-DF2": [-2.0, 0.5, 2.2], "r²SCAN+rVV10": [-3.4, -0.7, 1.2], "optB88-vdW": [0.5, 2.5, 3.9], "RPBE": [-5.4, -2.4, -0.2], "range": [5.9, 4.9, 4.1], "range_without_RPBE": [3.9, 3.2, 2.7]}}}, "in_rev-vdW-DF2": {"apart": {"Si2H6*": "it lies clear of the slab", "Cl*": "Cl to 1 Si", "HCl*": "it lies clear of the slab", "SiH3SiH2*": "Si to 2 Pt; H to 1 Pt"}, "along_the_path": {"before": {"eV_against_the_top_on_the_structures_mesh": -0.36, "parting_Si1–H3_Å": 1.58, "forming_H3–Cl9_Å": 2.8, "bonded": "H to 1 Si; Cl to 1 Pt"}, "top": {"eV_against_the_top_on_the_structures_mesh": 0.0, "parting_Si1–H3_Å": 1.83, "forming_H3–Cl9_Å": 1.76, "bonded": "Si to 1 Si; H to 1 Si; Cl to 1 Pt"}, "after": {"eV_against_the_top_on_the_structures_mesh": -0.61, "parting_Si1–H3_Å": 4.04, "forming_H3–Cl9_Å": 1.3, "bonded": "Si to 1 Si"}}, "at_the_top": {"bonds_to_the_slab_Å": {"Si1–Si(s)": [2.57], "H3–Si(s)": [1.87], "Cl9–Pt(s)": [2.61]}, "own_bonds_Å": {"Si1–H2": 1.49, "Si1–H3": 1.83, "Si1–H4": 1.49, "Si1–Si5": 2.36, "Si5–H6": 1.49, "Si5–H7": 1.49, "Si5–H8": 1.49}, "bader_charge_e": -0.18, "bader_charges_e": {"Si1": 1.43, "H2": -0.62, "H3": -0.19, "H4": -0.61, "Si5": 2.12, "H6": -0.64, "H7": -0.62, "H8": -0.64, "Cl9": -0.43}, "work_function_eV": {"the_layer_alone": 5.53, "with_it": 5.16}, "wavenumbers_cm-1": "779i 58 61 87 109 129 167 179 185 244 365 416 476 489 608 677 698 831 890 910 911 983 2143 2149 2172 2188 2201", "to_the_nearest_spectators_Å": ["H2–Cl(l) 2.82", "H4–Cl(l) 2.93", "H7–Cl(l) 3.02"], "structure_Å": "Si1 0.00 0.00 2.13; H2 1.02 1.04 2.42; H3 -1.00 0.96 0.93; H4 0.66 -1.34 2.04; Si5 -1.81 0.01 3.64; H6 -1.60 -1.17 4.53; H7 -3.11 -0.13 2.93; H8 -1.77 1.26 4.43; Cl9 -2.09 2.32 1.18; Si(s) -0.08 0.07 -0.44; Pt(s) -2.70 3.29 -1.16; Cl(l) 1.42 3.48 1.06; Cl(l) 0.40 -4.23 1.68; Cl(l) -5.79 -0.64 1.61"}}, "notes": ["The clean face's top is no saddle."], "notes_on_the_results": {"doubts": ["The top, with the layer, moves an atom of the slab by about 0.82 Å, so it doesn't simply lie on the face as that was cut."]}, "run_times": ["a search for a fragment's layers with the learned potential PET-MAD (120 atoms): 2,849 s on 16 vCPUs (AMD EPYC).", "anneals by molecular dynamics, and relaxations with a learned potential, and not DFT (106 atoms): 111 s on one shared H100.", "relaxations with a learned potential, and not DFT (106 atoms): 1 s on one shared H100.", "rev-vdW-DF2 relaxation of a slab in our DFT code, 5 runs (106 atoms): 118 to 168 s each on 16 vCPUs (AMD EPYC, Intel Xeon).", "rev-vdW-DF2 single point on a slab in our DFT code, with a search for lower electronic states, 4 runs (106 to 115 atoms): 56 to 725 s each on 16 vCPUs (AMD EPYC, Intel Xeon).", "a search for a fragment's poses with the learned potential PET-MAD (104 atoms): 205 s on 16 vCPUs (AMD EPYC).", "a search for a step's saddles with the learned potential PET-MAD, 2 runs (105 to 115 atoms): 2,509 to 3,190 s each on 16 vCPUs (AMD EPYC, Intel Xeon).", "a search for a fragment's poses among spectators with the learned potential PET-MAD (114 atoms): 685 s on 16 vCPUs (Intel Xeon).", "rev-vdW-DF2 search for a saddle and its ends in our DFT code, with the learned potential PET-MAD choosing the steps (115 atoms): 1,122 s on 16 vCPUs (AMD EPYC).", "r²SCAN+rVV10 single point on a slab in our DFT code, with a search for lower electronic states, 2 runs (106 to 115 atoms): 174 to 271 s each on 16 vCPUs (AMD EPYC).", "optB88-vdW single point on a slab in our DFT code, with a search for lower electronic states, 2 runs (106 to 115 atoms): 60 to 74 s each on 16 vCPUs (AMD EPYC).", "RPBE single point on a slab in our DFT code, with a search for lower electronic states, 2 runs (106 to 115 atoms): 40 to 88 s each on 16 vCPUs (AMD EPYC, Intel Xeon).", "rev-vdW-DF2 force constants of an adsorbate by finite differences in our DFT code, 2 runs (115 atoms): 753 to 915 s each on 16 vCPUs (AMD EPYC, Intel Xeon)."]}